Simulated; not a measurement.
{"formula": "CuCr3O8", "space_group": "C2/m", "property": "relaxed structure and formation energy", "method": {"name": "r²SCAN+U (U = 1 eV on Cr)", "program": "dft", "known_error": "On oxides and halides with a U in our tests, it missed measured formation enthalpies by 0.03 eV per atom and volumes by 1% on average. Its competing phases and elements may have used any of our builds. Put on one zero, their energies agreed within 0.13 meV per atom in nine of ten, but about one magnetic run in fifty ended in another state."}, "notes": ["A learned potential took the relaxation's first steps, and DFT finished it. No distortion of lower symmetry was looked for, except any that an order of spins or orbitals brings, so the crystal may be unstable against one.", "The energies of the metals with a U, and of O₂, F₂ and Cl₂, each have a shift that is fitted to measured formation enthalpies.", "A label such as Cr1 counts that element's sites, in the structure's order.", "The formation energy is relative to fcc Cu, Cr's fitted energy and O₂'s fitted energy.", "Our list of phases has no other structure of this formula, so none was compared.", "r²SCAN binds monovalent Cu in oxides too weakly against divalent Cu and the metal, by about 0.1 eV for each Cu atom in our test against measurement. So it makes Cu₂O unstable against CuO and Cu, though the real one is stable.", "In our tests on oxides, the gap in r²SCAN with a U missed measured ones by 0.5 eV on average, and was about as often too wide as too narrow.", "r²SCAN+U can choose the wrong magnetic order, or give one to a crystal that really has none."], "caution": "Some of these results are doubtful; see the notes after them.", "values": {"formation_energy_eV_per_atom": -1.685, "energy_above_hull_meV_per_atom": 41, "band_gap_eV": 0.3, "gap_is_direct": false, "least_direct_gap_eV": 0.35, "density_g_per_cm3": 4.1, "volume_Å3_per_atom": 11.73, "magnetic_order": "ferromagnetic", "kind_of_order_is_decided_in_this_method": true, "net_moment_μB_per_formula_unit": 3.0, "dimensions_of_bonding": 3, "is_polar": false, "nearest_neighbours_Å": {"Cr–O": 1.61, "Cu–O": 1.95}, "neighbours": {"Cu": "6 O (2 at 1.95 and 4 at 2.18 Å, the nearest two 180° apart) [CuO₆ octahedron, uneven bonds, angles 76 to 104°]", "Cr1": "6 O (2 at 1.94 and 4 at 1.98 Å) [CrO₆ octahedron, angles 85 to 95°]", "Cr2": "4 O (1 at 1.61, 1 at 1.64 and 2 at 1.70 Å) [CrO₄ tetrahedron]", "O1": "1 Cr at 1.61 Å and 1 Cu at 1.95 Å (Cr–O–Cu 132°)", "O2": "2 Cr at 1.64 and 1.94 Å (135° apart)", "O3": "2 Cr at 1.70 and 1.98 Å (129° apart) and 1 Cu at 2.18 Å"}, "shortest_distances_of_other_pairs_Å": {"Cu–Cr": 3.15, "Cr–Cr": 3.31}, "lowest_mixture_of_other_formulas": [{"formula": "CrO2", "space_group": "P4_2/mnm", "share_of_atoms": 0.5, "formation_energy_eV_per_atom": -2.077, "structure_is_from": "the Materials Project"}, {"formula": "CuCrO4", "space_group": "C2/c", "share_of_atoms": 0.5, "formation_energy_eV_per_atom": -1.375, "structure_is_from": "our own calculations"}], "energy_above_that_mixture_meV_per_atom": 41}, "structure": {"cell": {"a": 8.155, "b": 5.496, "c": 6.291, "beta": 92.81}, "sites": [["Cu", "2a", 0, 0, 0], ["Cr", "2c", 0, 0, 0.5], ["Cr", "4i", 0.3535, 0, 0.2625], ["O", "4i", 0.2377, 0, 0.0469], ["O", "4i", 0.2351, 0, 0.4656], ["O", "8j", 0.0294, 0.2446, 0.7308]], "relaxed_in": "r²SCAN+U (U = 1 eV on Cr)", "before_relaxation": {"source": "a calculated one from the Alexandria database", "space_group": "C2/m", "cell": {"a": 8.346, "b": 5.568, "c": 6.525, "beta": 93.71}, "sites": [["Cu", "2a", 0, 0, 0], ["Cr", "2c", 0, 0, 0.5], ["Cr", "4i", 0.3494, 0, 0.2662], ["O", "4i", 0.2305, 0, 0.0557], ["O", "4i", 0.2346, 0, 0.465], ["O", "8j", 0.0344, 0.245, 0.7281]]}}, "notes_on_the_results": {"notes": ["The hull is built from a list of measured and predicted phases of these elements, in the same method. Most of those were relaxed by a learned potential and then loosely by DFT, which in a few left the potential's cell as it was. Where a further search of such a phase's structure and magnetic order ended lower and lowers the hull, that result counts.", "Through its 6 O, Cu shares edges with 2 Cr, and corners with 6 Cr. Through its 6 O, Cr1 shares edges with 2 Cu, and corners with 6 Cr (Cr–O–Cr 129 to 135°). Through its 4 O, Cr2 shares corners with 3 Cu and 3 Cr (Cr–O–Cr 129 to 135°).", "Occupations of the d shells' natural orbitals, out of 1 for each spin, with U = 1 eV on Cr: Cr1, majority 0.97, 0.95, 0.94, 0.32, 0.30 and minority 0.24, 0.23, 0.09 × 2, 0.08; Cr2, majority 0.52, 0.49, 0.44 × 2, 0.42 and minority 0.42 × 2, 0.40, 0.39, 0.37.", "The electrons with a U may settle in several states, and this is the lowest that a search found in this cell.", "The band gap is indirect, from the zone-boundary point k = (1, 0, 0) to a point near k = (0.85, 0.27, −0.02). Both edges of the gap belong to the majority spin. The least direct gap within one spin lies at the zone-boundary point k = (1, 0, 0). Here k is in the reciprocal axes of the conventional cell."]}, "run_times": {"relaxation_and_ground_state": ["The learned potential PET-OMat, first guess at the structure, which DFT may not use (12 atoms): 12 s on 4 vCPUs (AMD EPYC).", "r²SCAN+U single point, 8 runs (12 atoms): from 10 s (144 k-points, light settings) to 18 s (144 k-points, spin-polarised, light settings) on 4 vCPUs (AMD EPYC), summing to 1.8 min.", "r²SCAN+U single point, 15 runs (spin-polarised): from 9 s (24 atoms, 72 k-points, light settings) to 67 s (48 atoms, 80 k-points) on 16 vCPUs (AMD EPYC), summing to 4.8 min.", "r²SCAN+U search for the lowest filling of the orbitals, 2 runs (12 atoms, 18 k-points, spin-polarised, light settings): 14 to 55 s each on 4 vCPUs (AMD EPYC).", "r²SCAN+U relaxation, 2 runs (spin-polarised): 17 s (12 atoms, 144 k-points, 8 steps) and 24 s (24 atoms, 72 k-points, 5 steps) on 16 vCPUs (AMD EPYC).", "r²SCAN+U single point, 4 runs (12 atoms, spin-polarised, light settings): from 14 s (192 k-points) to 1.7 min (180 k-points) on 16 vCPUs (AMD EPYC), summing to 2.6 min.", "r²SCAN+U single point with band energies, 3 runs (12 atoms, 320 k-points, spin-polarised): from 12 s (bands at 15 k-points) to 25 s (bands at 271 k-points) on 16 vCPUs (AMD EPYC), summing to 50 s.", "Together these used 2.6 vCPU-hours."]}}